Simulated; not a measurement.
{"material": "amorphous SiO₂/largely crystalline HfO₂ with an oxide layer of 75% Ge and 25% Ta", "family": "dipole layers between amorphous silica and largely crystalline hafnia", "design": {"dopant": "Ta", "codopant": "Ge", "share": 75}, "added_cations_1e14_per_cm2": {"Ge": 5.44, "Ta": 1.81}, "method": "Learned potentials made this structure. NEP89 quenched the two films, and PET-MAD relaxed them, and then, with every mass set to 25 u, melted the middle of the stack at 5000 K, held it at 3200 K for 4.5 ps, cooled it to 1400 K in 9 ps and then to 100 K, and relaxed it. r²SCAN at 500 eV (PAW, Γ point, dipole correction) then relaxed it for up to 12 steps, towards 0.12 eV/Å. Atoms tagged 0 stayed where the potentials put them, and those tagged 2 moved as one body. The undoped stacks' and crystalline oxides' values were calculated beforehand in the DFT code, with the same PAW files. A threshold shift is the vacuum step of a blank, which is the same stack with a layer of HfO₂, less this stack's.", "check_against_measurements": "This method missed its check: for six elements, differences between mean shifts were 0.32 V off, where 0.25 was allowed and predicting no change gives 0.44. That supports a large change's direction, and not its size. The other quantities are unchecked. No measured shift was compared for Ge.", "limits": "There is no silicon channel, gate metal or fixed charge, and the layer was put at the interface by hand. The potentials have no explicit long-range electrostatics. PET-MAD's energies favour large dipoles more than r²SCAN's do, so it probably exaggerates differences between layers. The slab's free faces can set its gap. The melt's height is fixed by an assumed volume for each oxide, which the added thickness mostly repeats.", "note": "This is one small glass. Its step scatters from glass to glass by 0.6 to 1.2 V, depending on the layer, so only the mean of many is a prediction. A state's shares are as the DFT code divides it among the atoms, and another division would give other shares.", "zero_of_the_shifts": "The blank only adds HfO₂ to HfO₂, which should shift nothing, yet its vacuum step lies 0.26 ± 0.05 V from that of the stack with no layer, for an unknown cause. So the zero of these shifts is unsure by about that much, and those from the blank were mostly more negative than the measured ones. This layer's mean shift is negative from the blank and positive from the stack with no layer, so the calculation doesn't show which way it moves a threshold.", "threshold_shift_of_all_cells_V": {"mean": -0.209, "standard_error": 0.072, "cells": 126, "mean_from_the_stack_with_no_layer": 0.06}, "r2SCAN": {"vacuum_step_hafnia_less_silica_eV": -1.42, "slab_gap_eV": 4.154, "highest_filled_state_shares": {"Si": 0.0, "O": 0.95, "Hf": 0.05, "Ge": 0.0, "Ta": 0.0}, "lowest_empty_state_shares": {"Si": 0.03, "O": 0.53, "Hf": 0.04, "Ge": 0.2, "Ta": 0.2}, "threshold_shift_V": -0.722, "largest_force_left_eV_per_angstrom": 0.079, "dopants": {"Ge": {"effective_coordination_number": 4.03, "oxygen_bond_angstrom": 1.751, "share_of_its_oxygens_on_Si": 0.52, "share_of_its_oxygens_on_Hf": 0.14}, "Ta": {"effective_coordination_number": 4.63, "oxygen_bond_angstrom": 1.911, "share_of_its_oxygens_on_Si": 0.4, "share_of_its_oxygens_on_Hf": 0.2}}, "Si_O_Si_bridges": 40, "oxygens_on_one_Si": 16, "O_O_bonds": 0}, "structure_from_the_learned_potentials": {"cell_angstrom": [10.5, 10.5, 29.0], "elements": "Si Si O O O Si O Si Si O O Si O O Si O O O O O O Si O O Si Si Si Si O O O Si O O O O Si O Si O O O O O Si O O O Si O O Si O Si O O Si O O O Si O Si O O O O O Si O Si O Hf O Hf O O O O O O O O O Hf Hf Hf Hf O O O O O O O Hf Hf Hf O O O O O Hf Hf O O O O Hf O Hf O O O Hf O Hf Hf O Hf O O Hf O O O O Hf Hf Hf O Hf O O O O O Hf O Hf O O O O Ge Ge O O O O O O O O Ta Ge O O Ta Ge Ge O O O O O O Ge", "tags": "1101001110111000010010110100001001100010000000110111110001011111001110111111111111212121212221121122212222212222121221221212122121211121211112221111111111111111111111111", "positions_angstrom": [[1.407, 8.045, 12.461], [5.652, 7.487, 9.316], [6.332, 1.3, 5.027], [4.488, 5.519, 12.157], [5.314, 8.679, 8.235], [4.929, 1.329, 5.881], [6.007, 3.694, 13.14], [8.059, 4.085, 10.396], [3.607, 1.345, 10.596], [9.841, 3.925, 6.754], [6.786, 4.922, 10.962], [2.067, 3.857, 13.0], [2.342, 5.379, 13.501], [1.359, 10.039, 5.274], [8.41, 9.022, 7.221], [3.289, 8.158, 5.454], [5.456, 6.79, 6.25], [9.377, 4.907, 10.87], [3.045, 9.826, 7.467], [9.927, 9.384, 6.792], [4.397, 6.588, 9.797], [8.284, 3.799, 7.216], [2.913, 2.468, 9.661], [5.314, 1.243, 13.853], [10.483, 0.13, 5.919], [1.06, 0.4, 12.198], [7.74, 1.018, 5.802], [6.879, 6.454, 6.945], [4.402, 2.863, 5.961], [0.426, 1.409, 6.789], [1.496, 3.634, 11.495], [3.821, 6.833, 6.233], [3.861, 0.31, 5.191], [6.665, 6.368, 13.227], [1.092, 8.296, 14.025], [8.003, 7.577, 6.616], [0.567, 2.962, 7.18], [3.082, 6.84, 7.712], [1.689, 3.531, 9.874], [7.867, 2.301, 6.788], [8.279, 9.181, 8.813], [9.19, 0.723, 5.048], [6.716, 6.516, 8.564], [3.444, 5.372, 5.607], [4.472, 10.071, 8.24], [1.948, 3.514, 6.606], [3.425, 3.013, 13.34], [4.156, 0.086, 9.743], [2.856, 9.693, 5.837], [1.464, 5.66, 17.693], [7.97, 2.581, 10.968], [3.361, 5.757, 8.864], [6.388, 8.238, 10.526], [0.945, 6.992, 16.958], [8.104, 3.951, 8.808], [0.556, 2.949, 8.799], [3.469, 4.04, 6.556], [2.518, 0.885, 11.709], [7.447, 10.14, 6.583], [7.935, 10.243, 11.1], [6.051, 5.157, 12.39], [4.857, 2.009, 11.39], [3.564, 6.402, 13.141], [2.984, 7.698, 12.349], [3.98, 4.497, 8.062], [5.157, 0.792, 7.415], [2.065, 5.1, 9.556], [8.232, 1.142, 13.366], [4.909, 2.518, 12.932], [7.414, 4.981, 6.52], [7.912, 8.809, 10.378], [8.807, 7.71, 11.155], [7.588, 6.558, 19.795], [1.853, 8.311, 16.527], [7.698, 1.305, 19.829], [4.385, 6.95, 14.436], [9.345, 0.07, 20.304], [7.401, 5.202, 18.282], [2.273, 7.893, 20.239], [9.82, 9.584, 15.874], [5.85, 5.327, 20.252], [9.312, 2.625, 20.266], [2.37, 9.57, 23.964], [5.824, 7.831, 20.198], [2.368, 2.886, 22.439], [2.515, 3.839, 18.426], [5.867, 8.134, 22.444], [9.427, 9.18, 18.884], [4.118, 6.731, 21.958], [6.054, 0.082, 19.648], [9.37, 9.566, 23.969], [7.618, 9.253, 22.152], [2.367, 1.509, 23.911], [5.916, 2.573, 20.338], [4.22, 5.08, 18.281], [4.12, 0.22, 23.536], [2.404, 9.247, 18.606], [9.147, 3.891, 18.215], [2.368, 6.76, 23.914], [0.618, 9.253, 22.148], [0.621, 6.732, 21.957], [7.519, 2.675, 18.284], [0.618, 4.003, 22.146], [5.868, 2.886, 22.439], [7.619, 0.219, 23.537], [2.366, 4.318, 23.965], [7.617, 6.733, 21.958], [2.348, 5.256, 20.068], [4.117, 1.482, 21.955], [7.619, 5.469, 23.537], [0.621, 1.481, 21.953], [9.369, 2.885, 22.438], [7.67, 8.131, 18.47], [5.87, 4.314, 23.968], [2.417, 0.138, 20.091], [4.118, 5.47, 23.539], [7.62, 1.481, 21.954], [5.678, 8.955, 18.355], [0.619, 5.469, 23.536], [9.369, 6.756, 23.911], [0.626, 1.393, 19.841], [4.119, 4.004, 22.15], [9.384, 7.78, 20.384], [9.369, 8.135, 22.443], [0.606, 10.341, 18.425], [4.122, 9.256, 22.147], [9.368, 1.505, 23.907], [1.951, 0.335, 15.991], [2.37, 8.136, 22.441], [4.186, 1.19, 19.782], [0.619, 0.22, 23.535], [3.996, 7.813, 18.389], [4.101, 6.432, 19.847], [9.518, 5.357, 19.585], [5.868, 9.564, 23.973], [7.237, 0.637, 15.746], [9.369, 4.316, 23.966], [2.408, 2.613, 20.203], [5.853, 3.939, 18.792], [0.352, 7.728, 18.34], [0.706, 6.393, 19.917], [5.87, 1.504, 23.906], [7.619, 4.004, 22.149], [5.866, 6.755, 23.914], [4.056, 10.306, 18.201], [6.812, 0.403, 14.076], [9.057, 5.818, 15.26], [10.39, 1.252, 11.464], [2.215, 3.078, 16.473], [4.227, 2.605, 18.368], [6.615, 9.189, 13.769], [5.789, 8.514, 16.366], [0.889, 0.482, 13.83], [0.944, 9.372, 11.674], [9.227, 4.445, 16.297], [1.162, 2.025, 15.45], [1.032, 9.494, 15.274], [7.615, 6.732, 15.61], [0.951, 3.193, 13.968], [6.17, 7.628, 14.76], [9.502, 6.29, 11.919], [8.669, 1.189, 11.676], [9.25, 5.613, 13.527], [8.362, 0.215, 18.006], [10.382, 6.82, 15.802], [0.66, 6.763, 11.862], [9.925, 1.856, 16.179], [0.537, 2.984, 18.485], [8.847, 0.48, 16.348]]}, "structure_after_r2SCAN": {"cell_angstrom": [10.5, 10.5, 29.0], "elements": "Si Si O O O Si O Si Si O O Si O O Si O O O O O O Si O O Si Si Si Si O O O Si O O O O Si O Si O O O O O Si O O O Si O O Si O Si O O Si O O O Si O Si O O O O O Si O Si O Hf O Hf O O O O O O O O O Hf Hf Hf Hf O O O O O O O Hf Hf Hf O O O O O Hf Hf O O O O Hf O Hf O O O Hf O Hf Hf O Hf O O Hf O O O O Hf Hf Hf O Hf O O O O O Hf O Hf O O O O Ge Ge O O O O O O O O Ta Ge O O Ta Ge Ge O O O O O O Ge", "tags": "1101001110111000010010110100001001100010000000110111110001011111001110111111111111212121212221121122212222212222121221221212122121211121211112221111111111111111111111111", "positions_angstrom": [[1.467, 7.929, 12.451], [5.653, 7.485, 9.315], [6.332, 1.3, 5.027], [4.484, 5.349, 12.146], [5.314, 8.679, 8.235], [4.929, 1.329, 5.881], [6.02, 3.576, 13.184], [8.092, 4.027, 10.392], [3.621, 1.336, 10.572], [9.841, 3.925, 6.754], [6.777, 4.782, 10.959], [2.064, 3.72, 13.019], [2.348, 5.237, 13.531], [1.359, 10.039, 5.274], [8.41, 9.022, 7.221], [3.289, 8.158, 5.454], [5.456, 6.79, 6.25], [9.387, 4.897, 10.821], [3.045, 9.826, 7.467], [9.927, 9.384, 6.792], [4.399, 6.583, 9.804], [8.284, 3.799, 7.216], [2.912, 2.435, 9.622], [5.33, 1.078, 13.755], [10.483, 0.13, 5.919], [1.136, 0.295, 12.187], [7.74, 1.018, 5.802], [6.879, 6.454, 6.945], [4.402, 2.863, 5.961], [0.426, 1.409, 6.789], [1.525, 3.558, 11.494], [3.821, 6.833, 6.233], [3.861, 0.31, 5.191], [6.675, 6.239, 13.188], [1.116, 8.165, 14.008], [8.003, 7.577, 6.616], [0.567, 2.962, 7.18], [3.082, 6.84, 7.712], [1.7, 3.507, 9.87], [7.867, 2.301, 6.788], [8.279, 9.181, 8.813], [9.19, 0.723, 5.048], [6.716, 6.516, 8.564], [3.444, 5.372, 5.607], [4.472, 10.071, 8.24], [1.948, 3.514, 6.606], [3.424, 2.875, 13.385], [4.176, 0.069, 9.743], [2.856, 9.693, 5.837], [1.48, 5.46, 17.666], [8.09, 2.526, 10.972], [3.364, 5.756, 8.868], [6.406, 8.205, 10.53], [0.944, 6.778, 16.919], [8.104, 3.951, 8.808], [0.556, 2.949, 8.799], [3.469, 4.04, 6.556], [2.562, 0.848, 11.696], [7.447, 10.14, 6.583], [7.92, 10.215, 11.105], [6.052, 5.011, 12.381], [4.856, 2.036, 11.353], [3.58, 6.234, 13.155], [3.033, 7.544, 12.368], [3.98, 4.497, 8.062], [5.157, 0.792, 7.415], [2.08, 5.079, 9.569], [8.264, 1.039, 13.374], [4.913, 2.415, 12.931], [7.414, 4.981, 6.52], [7.923, 8.784, 10.376], [8.841, 7.705, 11.166], [7.578, 6.287, 19.746], [1.837, 8.123, 16.518], [7.672, 1.05, 19.782], [4.42, 6.756, 14.447], [9.308, -0.193, 20.267], [7.384, 4.946, 18.225], [2.238, 7.62, 20.187], [9.798, 9.399, 15.805], [5.833, 5.059, 20.197], [9.282, 2.362, 20.205], [2.342, 9.276, 23.916], [5.796, 7.558, 20.158], [2.34, 2.592, 22.39], [2.498, 3.585, 18.386], [5.839, 7.841, 22.396], [9.391, 8.927, 18.849], [4.09, 6.438, 21.91], [6.032, -0.176, 19.614], [9.341, 9.273, 23.92], [7.59, 8.96, 22.103], [2.339, 1.216, 23.862], [5.888, 2.309, 20.28], [4.2, 4.831, 18.237], [4.092, -0.073, 23.487], [2.392, 9.003, 18.581], [9.124, 3.639, 18.143], [2.34, 6.467, 23.865], [0.59, 8.96, 22.1], [0.593, 6.439, 21.909], [7.504, 2.42, 18.229], [0.59, 3.71, 22.097], [5.84, 2.593, 22.39], [7.591, -0.074, 23.488], [2.338, 4.025, 23.916], [7.589, 6.44, 21.909], [2.321, 4.986, 20.026], [4.089, 1.189, 21.906], [7.591, 5.176, 23.489], [0.593, 1.188, 21.904], [9.34, 2.592, 22.39], [7.642, 7.868, 18.446], [5.842, 4.021, 23.919], [2.396, -0.12, 20.054], [4.09, 5.176, 23.491], [7.592, 1.188, 21.905], [5.663, 8.709, 18.335], [0.591, 5.176, 23.488], [9.341, 6.463, 23.863], [0.599, 1.132, 19.796], [4.091, 3.71, 22.102], [9.364, 7.509, 20.335], [9.34, 7.842, 22.394], [0.575, 10.085, 18.4], [4.093, 8.963, 22.099], [9.34, 1.212, 23.858], [1.908, 0.172, 16.025], [2.342, 7.843, 22.393], [4.165, 0.936, 19.734], [0.591, -0.073, 23.486], [3.983, 7.564, 18.35], [4.075, 6.166, 19.797], [9.501, 5.094, 19.521], [5.84, 9.27, 23.924], [7.215, 0.473, 15.705], [9.341, 4.023, 23.917], [2.386, 2.344, 20.157], [5.833, 3.686, 18.734], [0.294, 7.476, 18.282], [0.686, 6.135, 19.859], [5.842, 1.21, 23.857], [7.591, 3.71, 22.1], [5.838, 6.462, 23.865], [4.037, 10.057, 18.166], [6.833, 0.258, 14.025], [9.07, 5.64, 15.204], [10.441, 1.12, 11.47], [2.206, 2.905, 16.412], [4.194, 2.347, 18.317], [6.658, 9.039, 13.736], [5.8, 8.337, 16.332], [0.969, 0.36, 13.816], [1.072, 9.271, 11.66], [9.218, 4.257, 16.232], [1.13, 1.848, 15.416], [1.032, 9.321, 15.286], [7.652, 6.587, 15.576], [0.921, 3.048, 13.947], [6.2, 7.475, 14.726], [9.516, 6.25, 11.895], [8.728, 1.116, 11.692], [9.265, 5.494, 13.468], [8.321, -0.047, 17.955], [10.422, 6.605, 15.729], [0.685, 6.675, 11.842], [9.888, 1.675, 16.17], [0.523, 2.731, 18.441], [8.822, 0.284, 16.312]]}, "run_times": ["melt and quench of 2 cells with the learned potential PET-MAD, 64 runs (169 atoms): 2,138 to 6,758 s each on 4 vCPUs (AMD EPYC, Intel Xeon).", "r²SCAN relaxation, 127 runs (169 atoms): 109 to 902 s each on 16 vCPUs (AMD EPYC, Intel Xeon).", "HSE06 single point, 4 runs (169 atoms): 449 to 876 s each on 16 vCPUs (AMD EPYC, Intel Xeon)."]}